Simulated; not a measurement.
{"formula": "SiC", "crystal": "3C-SiC", "space_group": "F-43m", "property": "how much a point defect lowers the lattice thermal conductivity", "of": {"defect": "Ni on Si's site", "site": "4a (0, 0, 0)", "charge": 2, "unpaired_electrons": 0, "guest's_distance_from_that_site_in_r²SCAN_Å": 0.0, "masses_amu": {"Ni": 58.7, "Si": 28.1}, "1e20_per_cm3_as_percent_of_the_atoms": 0.1}, "series": ["Defects on Si's site in 3C-SiC, at a charge of +2, as scatterers of heat", "Ni on Si's site in 3C-SiC, at each charge, as a scatterer of heat", "Ni on Si's site in different crystals, at a charge of +2, as a scatterer of heat"], "method": {"programs": "VASP 6.6.1 for the forces, phono3py 4.13 for three-phonon scattering and the Boltzmann equation, FourPhonon 1.3 for four-phonon scattering, and our own scripts for the sum over the three lowest branches, isotope scattering (by Tamura's formula), relaxations, force constants and T-matrix", "steps": ["The defect's spin and starting structure were taken from a separate search of ours in VASP, among several structures. By that search's energies in r²SCAN, set against HSE06's band edges, this is its stable charge for Fermi levels from 0 to 0.47 eV above the valence-band top, in a gap of 2.23 eV.", "It was relaxed in r²SCAN in supercells of 64 and 216 sites, and from r²SCAN's structure in HSE06 and in PBEsol in 64, each at that method's own lattice constants, in a uniform background charge. Since one k-point can distort a defect in the small supercell, r²SCAN relaxed it there with 4 symmetric ones, and the force that one alone then leaves was taken out of the other two methods' relaxations. Its distances and stretching constants are given for the large supercell in r²SCAN, and for the small one in the other two.", "In each of those, force constants were calculated for the guest and its first neighbours, and for any far-moved or spin-bearing atoms and their neighbours, by moves of ±0.02 Å, with symmetry used for equivalent atoms. In r²SCAN's small supercell that was done for the nearest 17 atoms, out to about the second neighbours, and every method takes the outer ones' part from there. HSE06 and PBEsol take the change from the small supercell to the large one from r²SCAN. Further out, to about 8 Å, the change in the force constants comes from the defect's strain and the pure crystal's third-order constants.", "Each phonon's rate of scattering is the T-matrix's, which holds to all orders for one defect in an endless crystal (after Mingo and others, 2010). It's averaged over the defect's orientations, multiplied by the concentration, and added to the phonon's other rates. A rate that is given for a frequency is a weighted mean over the phonons within about 12% of it, each scaled to it as the fourth power (or within about 20% and as the square, for the pure crystal's). So near a sharp resonance it can be far from the rate at that very frequency. Mass and bonds interfere, so their separate parts don't add up to the whole. A resonance here is a frequency at which one scattering channel's phase shift rises through an odd multiple of π/2, where that channel scatters as strongly as it can. It may be sharp or very broad, and is counted only if the shift goes on by at least 0.1π before it falls back. The shifts are found with the crystal's spectrum smoothed over about 0.2% of its highest frequency, so a resonance that needs a sharper feature of that spectrum, such as a flat band's edge, isn't counted. In 200 tests on coarser grids of frequencies and wavevectors, 96% gave the same result within 3%. In the others the lowest resonance moved by up to 60%, or was found on only one grid.", "The pure crystal was relaxed in each method, at 0 K and with no thermal expansion. HSE06's was relaxed in r²SCAN with the hybrid's change in the forces and stress added, as found in a supercell of 64 atoms.", "Its harmonic force constants come from moving each atom by ±0.02 Å, in r²SCAN in a supercell of 216 atoms. HSE06's and PBEsol's are those, plus the method's own difference from r²SCAN in 64 atoms. Each supercell has one k-point, away from Γ, and a cutoff of 420 eV. The dipoles' long-range part has VASP's Born charges in PBEsol, and the electronic permittivity in r²SCAN from our DFT code. It's multiplied by 1.02 in HSE06 and 0.92 in PBEsol, as fitted to their distant force constants.", "Its third- and fourth-order constants were fitted to the forces in small, randomly shaken supercells, in r²SCAN and in PBEsol. HSE06 has no fit of its own. It takes r²SCAN's, with the third order multiplied by 1.02, the ratio of the two methods' cubic forces in one shaken supercell.", "The conductivity is the lattice's alone, with three-phonon, four-phonon and natural isotope scattering, and is a mean over directions unless one is named. Relaxation times were summed over a mesh of 29,791 wavevectors, except in the three lowest branches, which our own script summed over 6,000 distinct ones that crowd towards Γ. There the three- and four-phonon rates are interpolated, with the three-phonon ones near Γ calculated on meshes two and four times as fine. For longer waves than were calculated, both are taken to fall as the square of the frequency. What the full solution of the Boltzmann equation adds to the relaxation times' result was taken from a mesh of 9,261 wavevectors, and the tunnelling between branches was added."], "known_error": "This method missed our pass mark against measurements at 300 K. For 11 impurities that give few free carriers, r²SCAN's added thermal resistivity is typically off by a factor of 1.6, either way, where the mark was 1.5. The worst three are off by 2.5 to 3, and the conductivity itself typically by 22%. Of 21 pairs of their samples that differ clearly, 15 are in the right order. A twelfth impurity gave no result. It's much worse for dopants that give free carriers. For five in Si, 3C-SiC and GaN, the measured added resistivity is typically four times r²SCAN's, and can be far more, probably because the carriers' own scattering is left out. So these values aren't those of a crystal with that many free carriers. The change in the force constants is cut off beyond the nearest atoms, in every method alike. Against r²SCAN's own forces for a frozen sound wave, on ten dopants, that put the bonds' part of the scattering off by about 10% in the middle of the acoustic band, and by a typical factor of 1.5 (2.7 at worst) at the lowest frequencies tested, either way. Against published calculations of 12 defects, r²SCAN's added resistivity is within 40% for nine. For three shallow dopants it's about two to four times smaller than theirs, which we haven't explained."}, "results": {"r²SCAN": {"mean_conductivity_at_300_K_without_free_carriers_W_per_m_K": {"pure": 477, "1e17 per cm³": 476, "1e18 per cm³": 464, "1e19 per cm³": 393, "1e20 per cm³": 226, "1e21 per cm³": 88.9}, "defects_per_cm3_that_lower_it_by": {"a tenth": 4.6e+18, "half": 8.5e+19}, "with_1e20_defects_per_cm3": {"fall_at_300_K_percent": 53, "added_thermal_resistivity_at_300_K_m_K_per_kW": 2.3, "conductivity_at_300_K_with_part_of_the_scattering_W_per_m_K": {"the change of mass alone": 286, "the change of the bonds alone": 297}, "other_conductivities_W_per_m_K": {"at 200 K": {"pure": 921, "with_defects": 346}, "at 400 K": {"pure": 317, "with_defects": 173}, "at 600 K": {"pure": 190, "with_defects": 121}, "with boundaries that limit free paths to 20 nm, at 300 K": {"pure": 37.9, "with_defects": 29.1}, "with boundaries that limit free paths to 100 nm, at 300 K": {"pure": 115, "with_defects": 62.7}, "with boundaries that limit free paths to 1000 nm, at 300 K": {"pure": 282, "with_defects": 113}}, "below_which_half_of_the_heat_is_carried_by_relaxation_times_at_300_K": {"frequency_THz": {"pure": 5.7}, "free_path_nm": {"pure": 470}}, "mean_scattering_rates_of_phonons_at_300_K_per_ns": {"2 THz": {"by_the_defects": 0.25, "by_their_mass_alone": 0.086, "by_their_bonds_alone": 0.15, "in_the_pure_crystal": 1.9}, "3 THz": {"by_the_defects": 1.4, "by_their_mass_alone": 0.52, "by_their_bonds_alone": 0.8, "in_the_pure_crystal": 9.2}, "4 THz": {"by_the_defects": 6.0, "by_their_mass_alone": 2.2, "by_their_bonds_alone": 2.5, "in_the_pure_crystal": 8.1}, "6 THz": {"by_the_defects": 220, "by_their_mass_alone": 29, "by_their_bonds_alone": 11, "in_the_pure_crystal": 25}, "8 THz": {"by_the_defects": 100, "by_their_mass_alone": 110, "by_their_bonds_alone": 65, "in_the_pure_crystal": 28}, "12 THz": {"by_the_defects": 91, "by_their_mass_alone": 43, "by_their_bonds_alone": 67, "in_the_pure_crystal": 100}}}, "lowest_resonance": {"frequency_THz": 6.4}, "the_guest's_neighbours": [{"to": "4 C", "distance_Å": 1.91, "stretching_constant_eV_per_Å2": 6.7}], "Si's_neighbours_in_the_pure_crystal": [{"to": "4 C", "distance_Å": 1.89, "stretching_constant_eV_per_Å2": 10.0}], "principal_stiffnesses_against_moving_that_atom_alone_eV_per_Å2": {"Ni": [16.8, 16.8, 16.8], "Si in the pure crystal": [26.3, 26.3, 26.3]}}, "HSE06": {"mean_conductivity_at_300_K_without_free_carriers_W_per_m_K": {"pure": 517, "1e17 per cm³": 515, "1e18 per cm³": 501, "1e19 per cm³": 418, "1e20 per cm³": 232, "1e21 per cm³": 89.4}, "defects_per_cm3_that_lower_it_by": {"a tenth": 4e+18, "half": 7.3e+19}, "with_1e20_defects_per_cm3": {"fall_at_300_K_percent": 55, "added_thermal_resistivity_at_300_K_m_K_per_kW": 2.4, "conductivity_at_300_K_with_part_of_the_scattering_W_per_m_K": {"the change of mass alone": 302, "the change of the bonds alone": 307}, "other_conductivities_W_per_m_K": {"at 200 K": {"pure": 986, "with_defects": 352}, "at 400 K": {"pure": 344, "with_defects": 179}, "at 600 K": {"pure": 207, "with_defects": 127}, "with boundaries that limit free paths to 20 nm, at 300 K": {"pure": 39.1, "with_defects": 29.6}, "with boundaries that limit free paths to 100 nm, at 300 K": {"pure": 121, "with_defects": 64.1}, "with boundaries that limit free paths to 1000 nm, at 300 K": {"pure": 305, "with_defects": 116}}, "below_which_half_of_the_heat_is_carried_by_relaxation_times_at_300_K": {"frequency_THz": {"pure": 5.8}, "free_path_nm": {"pure": 510}}, "mean_scattering_rates_of_phonons_at_300_K_per_ns": {"2 THz": {"by_the_defects": 0.25, "by_their_mass_alone": 0.086, "by_their_bonds_alone": 0.16, "in_the_pure_crystal": 1.9}, "3 THz": {"by_the_defects": 1.5, "by_their_mass_alone": 0.52, "by_their_bonds_alone": 0.82, "in_the_pure_crystal": 8.5}, "4 THz": {"by_the_defects": 6.3, "by_their_mass_alone": 2.2, "by_their_bonds_alone": 2.6, "in_the_pure_crystal": 7.4}, "6 THz": {"by_the_defects": 240, "by_their_mass_alone": 29, "by_their_bonds_alone": 12, "in_the_pure_crystal": 22}, "8 THz": {"by_the_defects": 100, "by_their_mass_alone": 110, "by_their_bonds_alone": 84, "in_the_pure_crystal": 28}, "12 THz": {"by_the_defects": 97, "by_their_mass_alone": 43, "by_their_bonds_alone": 70, "in_the_pure_crystal": 91}}}, "lowest_resonance": {"frequency_THz": 6.3}, "the_guest's_neighbours": [{"to": "4 C", "distance_Å": 1.9, "stretching_constant_eV_per_Å2": 6.3}], "Si's_neighbours_in_the_pure_crystal": [{"to": "4 C", "distance_Å": 1.88, "stretching_constant_eV_per_Å2": 10.5}], "principal_stiffnesses_against_moving_that_atom_alone_eV_per_Å2": {"Ni": [16.5, 16.5, 16.5], "Si in the pure crystal": [27.0, 27.0, 27.0]}}, "PBEsol": {"mean_conductivity_at_300_K_without_free_carriers_W_per_m_K": {"pure": 463, "1e17 per cm³": 461, "1e18 per cm³": 449, "1e19 per cm³": 377, "1e20 per cm³": 210, "1e21 per cm³": 80.5}, "defects_per_cm3_that_lower_it_by": {"a tenth": 4.2e+18, "half": 7.5e+19}, "with_1e20_defects_per_cm3": {"fall_at_300_K_percent": 55, "added_thermal_resistivity_at_300_K_m_K_per_kW": 2.6, "conductivity_at_300_K_with_part_of_the_scattering_W_per_m_K": {"the change of mass alone": 275, "the change of the bonds alone": 275}, "other_conductivities_W_per_m_K": {"at 200 K": {"pure": 892, "with_defects": 321}, "at 400 K": {"pure": 306, "with_defects": 161}, "at 600 K": {"pure": 182, "with_defects": 113}, "with boundaries that limit free paths to 20 nm, at 300 K": {"pure": 37.5, "with_defects": 28.6}, "with boundaries that limit free paths to 100 nm, at 300 K": {"pure": 113, "with_defects": 61.5}, "with boundaries that limit free paths to 1000 nm, at 300 K": {"pure": 279, "with_defects": 110}}, "below_which_half_of_the_heat_is_carried_by_relaxation_times_at_300_K": {"frequency_THz": {"pure": 5.5}, "free_path_nm": {"pure": 510}}, "mean_scattering_rates_of_phonons_at_300_K_per_ns": {"2 THz": {"by_the_defects": 0.32, "by_their_mass_alone": 0.1, "by_their_bonds_alone": 0.22, "in_the_pure_crystal": 2.6}, "3 THz": {"by_the_defects": 1.9, "by_their_mass_alone": 0.62, "by_their_bonds_alone": 1.1, "in_the_pure_crystal": 8.7}, "4 THz": {"by_the_defects": 8.3, "by_their_mass_alone": 2.7, "by_their_bonds_alone": 3.6, "in_the_pure_crystal": 7.2}, "6 THz": {"by_the_defects": 260, "by_their_mass_alone": 41, "by_their_bonds_alone": 15, "in_the_pure_crystal": 25}, "8 THz": {"by_the_defects": 100, "by_their_mass_alone": 89, "by_their_bonds_alone": 88, "in_the_pure_crystal": 32}, "12 THz": {"by_the_defects": 110, "by_their_mass_alone": 40, "by_their_bonds_alone": 77, "in_the_pure_crystal": 100}}}, "lowest_resonance": {"frequency_THz": 6.0}, "the_guest's_neighbours": [{"to": "4 C", "distance_Å": 1.9, "stretching_constant_eV_per_Å2": 7.0}], "Si's_neighbours_in_the_pure_crystal": [{"to": "4 C", "distance_Å": 1.89, "stretching_constant_eV_per_Å2": 10.1}], "principal_stiffnesses_against_moving_that_atom_alone_eV_per_Å2": {"Ni": [16.3, 16.3, 16.3], "Si in the pure crystal": [25.2, 25.2, 25.2]}}}, "agreement": "At 300 K, 1e20 of these defects per cm³ lower the mean conductivity by 53% in r²SCAN, 55% in HSE06 and 55% in PBEsol. So the methods agree closely on the added resistivity, whose largest value is 1.12 times the smallest. Beside that of the Si that it replaces, the guest's mean stiffness is 36% lower in r²SCAN, 39% lower in HSE06 and 35% lower in PBEsol. In every method the changes of mass and of the bonds scatter about equally. The lowest resonance is at 6.4 THz in r²SCAN, 6.3 THz in HSE06 and 6.0 THz in PBEsol.", "structure": {"host": {"cell_in_Å": {"r²SCAN": {"a": 4.354}, "HSE06": {"a": 4.344}, "PBEsol": {"a": 4.358}}, "sites_in_r²SCAN": [["Si", "4a", 0.0, 0.0, 0.0], ["C", "4c", 0.25, 0.25, 0.25]], "starting_structure": "a measured one from the Crystallography Open Database"}, "the_guest's_place_in_r²SCAN_as_fractions_of_the_cell": [0.0, 0.0, 0.0], "nearby_atoms_in_r²SCAN_in_Å_from_the_guest_with_x_along_a_and_y_in_the_plane_of_a_and_b": [["Ni", 0.0, 0.0, 0.0], ["C", 1.1, 1.1, 1.1], ["C", -1.1, -1.1, 1.1], ["C", -1.1, 1.1, -1.1], ["C", 1.1, -1.1, -1.1], ["Si", 2.19, 2.19, -0.03], ["Si", -2.19, -2.19, -0.03], ["Si", -2.19, -0.03, -2.19], ["Si", 0.03, 2.19, -2.19], ["Si", 2.19, -0.03, 2.19], ["Si", 0.03, -2.19, 2.19], ["Si", 2.19, -2.19, 0.03], ["Si", -0.03, -2.19, -2.19], ["Si", 2.19, 0.03, -2.19], ["Si", -2.19, 2.19, 0.03], ["Si", -2.19, 0.03, 2.19], ["Si", -0.03, 2.19, 2.19]]}, "notes": {"on all the methods": ["These values are for this defect alone, spread at random, with no clusters or precipitates. The higher concentrations may be far more than the crystal can dissolve.", "A charged defect comes with free carriers or with other defects that balance its charge, and their own scattering is left out, as is any heat that carriers conduct. For a shallow dopant, the free carriers can scatter more than the dopant does.", "The charge's pull on the ions is included only within the supercell. In 16 tests in r²SCAN, carrying it on to 11 Å by Coulomb's law typically raised the added resistivity by about 10% (from −4 to +21%), so it's probably a little low here, unless other charges screen that pull. The rates at the lowest frequencies typically rose by half, and at most nearly threefold, while some others fell. In 56 more tests it moved the lowest resonance by over 10% in about a tenth, and at most by a factor of two.", "Spin–orbit coupling is left out.", "In r²SCAN, the added resistivity at 1e20 per cm³ changes by 4.7% without the finest mesh of wavevectors, by relaxation times, and by 4.3% if the second neighbours' own force constants come from the strain alone.", "In the small supercell, one k-point leaves a force of up to 0.39 eV/Å in r²SCAN on the structure that was relaxed with several. So the defect feels its periodic images strongly there, and the other methods' differences from r²SCAN are less sure.", "The pure crystal's own force constants and scattering rates were calculated once beforehand, in 93 core-hours, which the runs below leave out.", "VASP prints its BRMIX warning once in a charged cell's first, rough run, since that starts from neutral atoms' density. That one is harmless."], "on r²SCAN": ["Left free, it lost some of the symmetry of r²SCAN's structure in the small supercell, but gained only 3 meV by that. The single k-point lacks that symmetry too and is the likely cause, so it was relaxed again with the symmetry held, and that is the structure used."]}, "run_times": ["r²SCAN relaxation in VASP, 3 runs (64 to 216 atoms): 463 to 2,693 s each on 32 vCPUs (Intel Xeon).", "r²SCAN relaxation in VASP (64 atoms): 148 s on 16 vCPUs (AMD EPYC).", "r²SCAN force constants in VASP (64 atoms): 400 s on 16 vCPUs (AMD EPYC).", "the change in the force constants, and the supercell's stability, 4 runs: 1 to 2 s each on 4 vCPUs (AMD EPYC, Intel Xeon).", "r²SCAN force constants in VASP, 2 runs (216 atoms): 1,247 to 1,381 s each on 32 vCPUs (AMD EPYC).", "the T-matrix, and the Boltzmann equation in phono3py, 3 runs: 336 to 471 s each on 16 vCPUs (AMD EPYC, Intel Xeon).", "the scattering's phase shifts, for any resonances, 3 runs: 94 to 115 s each on 16 vCPUs (AMD EPYC).", "HSE06 relaxation in VASP (64 atoms): 611 s on 16 vCPUs (AMD EPYC).", "HSE06 force constants in VASP (64 atoms): 2,447 s on 16 vCPUs (AMD EPYC).", "PBEsol relaxation in VASP (64 atoms): 47 s on 16 vCPUs (Intel Xeon).", "PBEsol force constants in VASP (64 atoms): 118 s on 16 vCPUs (Intel Xeon)."]}